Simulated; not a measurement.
{"formula": "ScRe2", "space_group": "P6_3/mmc", "property": "phonon-limited electrical resistivity", "method": {"name": "Harmonic phonons and their coupling to the electrons by linear response in PBEsol, with spin–orbit coupling, and then the Boltzmann equation, whose result our own script scales to the converged plasma energy", "program": "dft", "known_error": "In our tests on 16 heavy metals it gave 0.6 to 1.3 times the measured resistivities, and typically 0.85 times."}, "notes": ["The mesh of phonons stands for a supercell 16 Å wide. The electrons' smearing of 0.4 eV, with which the phonons were calculated, can hide a weak charge-density wave. For the sums over the Fermi surface, the phonons and their coupling were interpolated onto a much denser mesh.", "The resistivity that is given without an axis is the inverse of the conductivity's mean over directions, the mean free path is a mean too, and the plasma energy a root mean square.", "In our tests on 19 superconductors, which were without spin–orbit coupling, λ in PBEsol missed the value inferred from experiment by a factor of 1.4 on average.", "It's in PBEsol since we don't run r²SCAN's linear response with spin–orbit coupling."], "caution": "Some of these results are doubtful; see the notes after them.", "structure": {"cell": {"a": 5.267, "c": 8.557}, "sites": [["Sc", "4f", "1/3", "2/3", 0.0622], ["Re", "2a", 0, 0, 0], ["Re", "6h", 0.8283, 0.6566, 0.25]], "relaxed_in": "r²SCAN", "starting_structure": "a measured one from the Crystallography Open Database"}, "values": {"resistivity_300K_microohm_cm": 39, "resistivity_by_axis_300K_microohm_cm": {"a": 40, "c": 37}, "resistivity_rise_300K_percent_per_K": 0.36, "resistivity_77K_microohm_cm": 5.8, "resistivity_of_8nm_wire_along_best_of_three_axes_300K_microohm_cm": 47, "current_weighted_mean_free_path_300K_nm": 4.3, "drude_lifetime_300K_fs": 9.0, "electronic_thermal_conductivity_by_wiedemann_franz_300K_W_per_m_K": 19, "plasma_energy_eV": 3.7, "plasma_energy_by_axis_eV": {"a": 3.8, "c": 3.7}, "root_mean_square_fermi_speed_1e6_m_per_s": 0.36, "states_of_both_spins_at_fermi_level_per_eV_per_atom": 0.7, "electron_phonon_coupling_lambda": 0.51, "transport_electron_phonon_coupling": 0.49, "phonon_energy_below_which_half_of_the_transport_coupling_lies_meV": 17, "phonon_energy_below_which_half_of_the_resistivity_at_77K_lies_meV": 16}, "ground_state": {"method": "r²SCAN", "program": "dft", "energy_above_hull_meV_per_atom": 0, "magnetic_order": "none"}, "notes_on_the_results": {"notes": ["The values aren't for the structure given, but for the one to which it relaxes again in PBEsol without spin–orbit coupling, where its volume is 1.6% smaller.", "The density of states is averaged over much less than 0.1 eV, and a mean over that range differs from it.", "In μΩ cm, the resistivity is 1207 times the transport coupling, λ_tr, over the square of the plasma energy in eV, times 0.96 for how fully 300 K excites the phonons, and times 0.96 for the rest: the current favours the states that scatter least, and the bands change within kT of the Fermi level. The rise with temperature and the value at 77 K are by Ziman's formula, which at 77 K lay 10 to 80% above the full Boltzmann equation in our tests.", "The wire is a square one along c, the best of three directions at right angles, whose walls scatter every electron diffusely. Wires in other directions may differ: in our two tests on cubic metals, they gave up to 7% more in NiAl, and about twice as much in ReO₃.", "The mean free path isn't scaled to the converged plasma energy, and its convergence with the mesh for the Fermi surface wasn't checked. With an eighth of the points on the mesh for the Fermi surface, the resistivity comes out 1% higher, and the wire's differs by under 1%. The full mesh's density of states is within 3% of the converged one. The phonons' own mesh wasn't refined. At q = (0.5, 0, 0) and q = (0.5, 0, 0.5) in the reciprocal axes of the cell that is given, where a distortion would double the primitive cell, the phonons are merely interpolated, so an instability there could be missed."]}, "run_times": {"this_property": ["PBEsol single point, 2 runs (12 atoms): 7 s (75 k-points) and 15 s (600 k-points) on 4 vCPUs (Intel Xeon).", "PBEsol relaxation (12 atoms, 245 k-points, 5 steps): 15 s on 4 vCPUs (Intel Xeon).", "PBEsol+SOC DFPT electron–phonon coupling with its ground state, Boltzmann resistivity and Eliashberg equations (12 atoms, 144 k-points, 18-point q-mesh, 3,888-point fine k- and q-mesh): 50 min on 60 vCPUs (Intel Xeon).", "Together these used 50 vCPU-hours."]}}